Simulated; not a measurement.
{"formula": "Sc10Ge6C", "space_group": "P-31m", "property": "surface energy and work function", "of": {"face": "(0 0 0 1)", "terminations": ["3 Ge, with 3 Sc at 0.12 Å beneath it as cut", "2 Sc, with 3 Ge at 1.49 Å beneath it as cut"]}, "method": {"name": "r²SCAN on a slab", "program": "dft", "known_error": "In our r²SCAN tests, work functions were 0.2 eV too low on average and up to 0.7 (37 faces of 16 crystals), and five elements' mean surface energies within 21% of measurement; compounds' are untested."}, "notes": ["The surface stress is rough: in our test on one face of a metal, it went from 0.8 to 1.9 N/m with the mesh and the thickness.", "The cut breaks 22.0 Sc–Ge (2.85 to 3.38 Å) and 14.6 Sc–Sc (2.96 to 3.52 Å) bonds per nm², for the two new faces together.", "The slab's two sides differ, so its energy and stress are their means, and any pair of numbers is in the order of the terminations.", "The slab is bare and stoichiometric. A learned potential (PET-OMat) chose its cut and starting positions, from which r²SCAN relaxed it, with its middle held. A reconstruction may have been missed, and no other thickness was tried."], "structure": {"cell": {"a": 7.945, "c": 5.927}, "sites": [["Sc", "2c", "1/3", "2/3", 0], ["Sc", "2d", "1/3", "2/3", 0.5], ["Sc", "6k", 0.232, 0, 0.2276], ["Ge", "6k", 0.3988, 0, 0.7515], ["C", "1a", 0, 0, 0]], "relaxed_in": "r²SCAN", "starting_structure": "a guess, made by putting other elements into another crystal's structure, and relaxing or resizing it with learned potentials", "slab": {"atoms": 34, "thickness_A": 11.9, "surface_cell": {"a": 7.94, "b": 7.94, "gamma": 120.0}}}, "values": {"mean_surface_energy_J_per_m2": 1.33, "work_function_eV": [4.38, 2.28], "mean_tensile_surface_stress_averaged_over_directions_N_per_m": 0.0, "outer_atoms_move_out_from_slab_middle_A": [{"Ge": -0.13}, {"Sc": -0.02}]}, "ground_state": {"method": "r²SCAN", "program": "dft", "energy_above_hull_meV_per_atom": 0, "magnetic_order": "none"}, "notes_on_the_results": {"notes": ["Another cut of this face gives 1.16 J/m²."]}, "run_times": {"this_property": ["The learned potential PET-OMat, first guess at the structure, which DFT may not use (17 atoms): 12 s on 4 vCPUs (Intel Xeon).", "The learned potential PET-OMat, screening and relaxations of candidate slabs, 3 runs (at most 112 atoms): from 54 s (1 face) to 2.5 min (13 faces) on 16 vCPUs, summing to 4.9 min.", "r²SCAN relaxation in a fixed cell, 5 runs (cell with vacuum): from 14 s (34 atoms, 25 k-points, 5 steps) to 3.7 min (51 atoms, 20 k-points, 6 steps) on 16 vCPUs, summing to 6.1 min.", "r²SCAN single point, 8 runs: from 17 s (34 atoms, 49 k-points, cell with vacuum) to 1.9 min (51 atoms, 42 k-points, cell with vacuum) on 16 vCPUs, summing to 7.8 min.", "Together these used 5.0 vCPU-hours.", "These runs were for 5 cuts of its faces together."]}}